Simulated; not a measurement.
{"formula": "BaZn2As2", "space_group": "I4/mmm", "property": "orbital make-up of the electronic states", "method": {"name": "r²SCAN, with Löwdin's projections of the states", "program": "our DFT code", "known_error": "In our tests on 61 crystals, our DFT code and VASP agreed within 0.05 eV on a centre and 1 point on a share nine times in ten, but another choice of orbitals often changes a share by 10 to 60% of itself, and typically moves a centre by 0.1 eV, or by 0.3 for an early metal's d and 0.7 for a metal's p."}, "notes": ["Our DFT code projects the states on free atoms' orbitals, made orthogonal by Löwdin's method, and our own script averages over energy, so counts and shares are approximate.", "A shell's centre is the mean energy of the middle 80% of its filled states, over all its element's atoms, and its marks are the means around their 10% and 90% points. Its count includes its share of the bonds, so a formally empty shell has one too.", "In our tests against measurement (in arXiv:1505.05245 and arXiv:2007.11150), r²SCAN put the d states of Zn and Cd 1.6 to 3.2 eV too high.", "Energies are from the Fermi level, and states are counted down to −17 eV. A shell may have gaps between its marks, so its centre is a mean and needn't be a level. Weight in a distant band can pull a mark far out, and the centre too.", "Densities of states are of both spins, and are converged to about 5%, except beside narrow peaks and in dips. Those at the Fermi level are averaged over about 0.1 eV, so beside a steep edge they take in its tail.", "The rest of the states lies in shells that aren't named, such as most elements' outer s, or in no orbital, as between the atoms. Most metals' empty p shells aren't projected on, so their neighbours' counts and shares take in part of that weight.", "The empty d shell of Ba is projected on for the shares, and not for the counts.", "The d shell of Ba is wide enough to take in part of the neighbours' states, so its weight at the Fermi level can be too high.", "These states are calculated without spin–orbit coupling, which would split Ba 5p.", "The remaining notes are on the crystal's structure and ground state.", "A real form can lie above another if it is made at high pressure or temperature. DFT can also misrank two forms, as r²SCAN puts rutile above anatase, and hcp Co above bcc."], "caution": "The crystal's structure or ground state is in some doubt; see the notes after the results.", "values": {"filled_shells": {"Ba 5p": {"electrons_per_atom": 6.0, "centre_eV": -14.23, "lower_mark_eV": -14.5, "upper_mark_eV": -13.6}, "Zn 3d": {"electrons_per_atom": 10.0, "centre_eV": -7.61, "lower_mark_eV": -7.9, "upper_mark_eV": -7.3}, "As 4s": {"electrons_per_atom": 1.8, "centre_eV": -10.9, "lower_mark_eV": -12.1, "upper_mark_eV": -6.0}, "As 4p": {"electrons_per_atom": 4.8, "centre_eV": -2.82, "lower_mark_eV": -5.8, "upper_mark_eV": -1.0}}, "states_at_the_fermi_level_per_eV_per_atom": 0.007, "mean_states_per_eV_per_atom_in_ranges_from_the_fermi_level": {"−1.5 to 0 eV": 0.31, "−0.3 to 0 eV": 0.023, "0 to 0.3 eV": 0.009, "0 to 1.5 eV": 0.11}, "shares_at_the_fermi_level_percent": {"As 4p": 65, "Ba 5d": 19, "Zn 3d": 3, "the rest": 13}, "states_at_the_fermi_level_per_eV_per_atom_of_its_element": {"Ba 5d": 0.006, "Zn 3d": 0.0, "As 4s": 0.0, "As 4p": 0.011}}, "structure": {"cell": {"a": 4.113, "c": 13.636}, "sites": [["Ba", "2a", 0, 0, 0], ["Zn", "4d", 0, 0.5, 0.25], ["As", "4e", 0, 0, 0.3617]], "relaxed_in": "r²SCAN", "starting_structure": "a calculated one from the Materials Project"}, "ground_state": {"method": "r²SCAN", "program": "our DFT code", "energy_above_hull_meV_per_atom": 28, "magnetic_order": "none"}, "notes_on_the_results": {"notes": ["Within 1.5 eV of the Fermi level the density of states, per eV and atom and averaged over about 0.1 eV, is highest (0.60) at the lower end of that range. Within 1.5 eV of the Fermi level it is lowest (0.004) at +0.05 eV.", "The remaining notes are on the crystal's structure and ground state.", "The crystal lies 28 meV per atom above another structure of this formula, a measured one (COD 7221354) in space group Pnma.", "The ground state's bands, in r²SCAN, touch or overlap only slightly, and that functional can close a real gap."]}, "run_times": {"this_property": ["Our DFT code, r²SCAN single point with density of states, 2 runs (5 atoms, 9×9×9 k-mesh, 17×17×17 k-mesh for the density of states): 11 to 13 s each on 16 vCPUs.", "Of these, the runs added for the analysis of the shells (methods run: r²SCAN) used 2.9 vCPU-minutes.", "Of these, the runs added for the analysis of the Fermi level (methods run: r²SCAN) used 3.5 vCPU-minutes.", "A calculation may also rest on runs that weren't added for it."]}}